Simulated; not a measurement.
{"material": "amorphous Dy₀.₆Hf₀.₄O₁.₄₆N₀.₁₆ on GaN", "family": "amorphous insulators on GaN and silicon carbide", "design": {"channel": "GaN", "host": "Dy", "guest": "Hf", "share": 0.4, "nitrogen": 0.1}, "what": "one periodic stack of amorphous Dy₀.₆Hf₀.₄O₁.₄₆N₀.₁₆ and GaN(0001), with two interfaces", "formula": "Dy24Ga120Hf16H18N128O65", "method": "Quenched from the melt with the learned potential PET-MAD, and partly relaxed in r²SCAN (our DFT code) with the channel's inner planes held. The barriers use this stack's line-up, HSE06 edges for the channel, and dielectric-dependent PBE0 edges for the vibrating glass. The channel is two mirrored halves, whose backs are capped with hydrogen and face each other across a gap.", "check_against_measurements": {"summary": "Barriers for holes were compared with 18 photoemission values from three groups, mostly of simple oxides on GaN. A change of insulator within one group's values was 0.63 eV off, against 1.03 eV for predicting no change, but among the metal oxides alone it was hardly better than predicting no change. Barriers for electrons failed the same check (1.6 eV off, no better than no change), and oxynitrides, the interface's own dipole and the other properties are unchecked.", "properties": {"barrier for holes": {"bar": "missed, with an error in a change of 0.63 eV, where 0.5 was allowed and predicting no change gives 1.03", "least_change_taken_as_resolved": "0.65 eV"}}, "failed": {"barrier for electrons": "an error in a change of 1.63 eV, against a bar of 0.50 and 1.60 for predicting no change"}}, "known_limit": "Against 12 measured cases on GaN and SiC, ten of this method's conduction edges were within about 0.8 eV, as often high as low. MgO's was about 3 eV too low, and that of an oxide of Al and Ti 1.5 eV too high. So a change in the barrier for electrons between insulators was no better than predicting none. Where our DFT code holds a lanthanide's 4f shell in the core, it uses pslibrary's PAW files with an added f projector. That projector was set by agreement with VASP, so a repeat in VASP isn't wholly independent.", "caveats": ["The learned potential treated Dy as Y. DFT has Dy with its 4f shell in the core, so the edges leave out any 4f levels.", "By our own rule, a cell is partly crystallised if its cations' strongest Bragg peak is over half a perfect crystal's. Glassy ones have 0.15 to 0.4 of it, and some lie between.", "The hybrid's gaps of these glasses can miss those of real films by about 2 eV either way. Silica's is 9.9 eV against a measured 8.9 (Afanas'ev and Stesmans, 2000), and MgO's barriers on GaN are 2.3 eV for holes and 0.1 for electrons, against a measured 1.2 and 2.8 (Supardan and colleagues, 2019)."], "quench_ps": 13.8, "partly_crystallised": false, "strongest_bragg_peak_of_the_cations": 0.272, "barriers_ev": {"electrons": 1.213, "holes": 0.643}, "r2scan_gap_at_one_k_point_ev": 1.86, "largest_force_left_ev_angstrom": 0.056, "structure_from_learned_potential": {"lattice_angstrom": [[9.567, 5.524, 0.0], [-9.567, 5.524, 0.0], [0.0, 0.0, 45.286]], "sites_fractional": [["Ga", 0.0005, 0.4978, 0.6176], ["Ga", 0.1714, 0.8358, 0.6198], ["Ga", 0.0064, 0.0037, 0.62], ["Ga", 0.1735, 0.3424, 0.6187], ["Ga", 0.3419, 0.6744, 0.6183], ["Ga", 0.3354, 0.1686, 0.6192], ["Ga", 0.5013, 0.4986, 0.6216], ["Ga", 0.6712, 0.8372, 0.6205], ["Ga", 0.5036, 0.008, 0.6184], ["Ga", 0.669, 0.3376, 0.6167], ["Ga", 0.8426, 0.669, 0.6218], ["Ga", 0.8349, 0.1689, 0.618], ["N", 0.1697, 0.6678, 0.6059], ["N", 0.3332, 0.0016, 0.605], ["N", 0.1707, 0.1728, 0.6056], ["N", 0.3411, 0.5062, 0.6053], ["N", 0.5075, 0.8407, 0.6049], ["N", 0.5002, 0.3351, 0.605], ["N", 0.6714, 0.667, 0.6079], ["N", 0.838, 0.0021, 0.6061], ["N", 0.6714, 0.1719, 0.604], ["N", 0.8373, 0.5047, 0.6046], ["N", 0.004, 0.8358, 0.6061], ["N", 0.0035, 0.3343, 0.6045], ["Ga", 0.1672, 0.6671, 0.5623], ["Ga", 0.3331, 0.0001, 0.5621], ["Ga", 0.1671, 0.1673, 0.5624], ["Ga", 0.3348, 0.5007, 0.5622], ["Ga", 0.5015, 0.8345, 0.5621], ["Ga", 0.4994, 0.3338, 0.562], ["Ga", 0.6674, 0.6663, 0.5635], ["Ga", 0.8339, 0.9998, 0.5625], ["Ga", 0.6672, 0.1671, 0.5615], ["Ga", 0.8339, 0.5014, 0.5618], ["Ga", 0.0002, 0.8333, 0.5627], ["Ga", 0.0005, 0.3332, 0.5616], ["N", 0.0, 0.5, 0.5481], ["N", 0.1667, 0.8333, 0.5481], ["N", 0.0, 0.0, 0.5481], ["N", 0.1667, 0.3333, 0.5481], ["N", 0.3333, 0.6667, 0.5481], ["N", 0.3333, 0.1667, 0.5481], ["N", 0.5, 0.5, 0.5481], ["N", 0.6667, 0.8333, 0.5481], ["N", 0.5, 0.0, 0.5481], ["N", 0.6667, 0.3333, 0.5481], ["N", 0.8333, 0.6667, 0.5481], ["N", 0.8333, 0.1667, 0.5481], ["Ga", 0.0, 0.5, 0.5049], ["Ga", 0.1667, 0.8333, 0.5049], ["Ga", 0.0, 0.0, 0.5049], ["Ga", 0.1667, 0.3333, 0.5049], ["Ga", 0.3333, 0.6667, 0.5049], ["Ga", 0.3333, 0.1667, 0.5049], ["Ga", 0.5, 0.5, 0.5049], ["Ga", 0.6667, 0.8333, 0.5049], ["Ga", 0.5, 0.0, 0.5049], ["Ga", 0.6667, 0.3333, 0.5049], ["Ga", 0.8333, 0.6667, 0.5049], ["Ga", 0.8333, 0.1667, 0.5049], ["N", 0.1667, 0.6667, 0.4907], ["N", 0.3333, 1.0, 0.4907], ["N", 0.1667, 0.1667, 0.4907], ["N", 0.3333, 0.5, 0.4907], ["N", 0.5, 0.8333, 0.4907], ["N", 0.5, 0.3333, 0.4907], ["N", 0.6667, 0.6667, 0.4907], ["N", 0.8333, 1.0, 0.4907], ["N", 0.6667, 0.1667, 0.4907], ["N", 0.8333, 0.5, 0.4907], ["N", 0.0, 0.8333, 0.4907], ["N", 1.0, 0.3333, 0.4907], ["Ga", 0.1667, 0.6667, 0.4475], ["Ga", 0.3333, 1.0, 0.4475], ["Ga", 0.1667, 0.1667, 0.4475], ["Ga", 0.3333, 0.5, 0.4475], ["Ga", 0.5, 0.8333, 0.4475], ["Ga", 0.5, 0.3333, 0.4475], ["Ga", 0.6667, 0.6667, 0.4475], ["Ga", 0.8333, 1.0, 0.4475], ["Ga", 0.6667, 0.1667, 0.4475], ["Ga", 0.8333, 0.5, 0.4475], ["Ga", 0.0, 0.8333, 0.4475], ["Ga", 1.0, 0.3333, 0.4475], ["N", 0.0, 0.5, 0.4334], ["N", 0.1667, 0.8333, 0.4334], ["N", 0.0, 0.0, 0.4334], ["N", 0.1667, 0.3333, 0.4334], ["N", 0.3333, 0.6667, 0.4334], ["N", 0.3333, 0.1667, 0.4334], ["N", 0.5, 0.5, 0.4334], ["N", 0.6667, 0.8333, 0.4334], ["N", 0.5, 0.0, 0.4334], ["N", 0.6667, 0.3333, 0.4334], ["N", 0.8333, 0.6667, 0.4334], ["N", 0.8333, 0.1667, 0.4334], ["Ga", 0.0, 0.5, 0.3902], ["Ga", 0.1667, 0.8333, 0.3902], ["Ga", 0.0, 0.0, 0.3902], ["Ga", 0.1667, 0.3333, 0.3902], ["Ga", 0.3333, 0.6667, 0.3902], ["Ga", 0.3333, 0.1667, 0.3902], ["Ga", 0.5, 0.5, 0.3902], ["Ga", 0.6667, 0.8333, 0.3902], ["Ga", 0.5, 0.0, 0.3902], ["Ga", 0.6667, 0.3333, 0.3902], ["Ga", 0.8333, 0.6667, 0.3902], ["Ga", 0.8333, 0.1667, 0.3902], ["N", 0.1667, 0.6667, 0.376], ["N", 0.3333, 1.0, 0.376], ["N", 0.1667, 0.1667, 0.376], ["N", 0.3333, 0.5, 0.376], ["N", 0.5, 0.8333, 0.376], ["N", 0.5, 0.3333, 0.376], ["N", 0.6667, 0.6667, 0.376], ["N", 0.8333, 1.0, 0.376], ["N", 0.6667, 0.1667, 0.376], ["N", 0.8333, 0.5, 0.376], ["N", 0.0, 0.8333, 0.376], ["N", 1.0, 0.3333, 0.376], ["H", 0.3333, 1.0, 0.3535], ["H", 0.1667, 0.1667, 0.3535], ["H", 0.3333, 0.5, 0.3535], ["H", 0.5, 0.8333, 0.3535], ["H", 0.6667, 0.6667, 0.3535], ["H", 0.6667, 0.1667, 0.3535], ["H", 0.8333, 0.5, 0.3535], ["H", 0.0, 0.8333, 0.3535], ["H", 1.0, 0.3333, 0.3535], ["Ga", 0.9983, 0.4999, 0.0085], ["Ga", 0.163, 0.836, 0.9981], ["Ga", 0.9948, 0.9993, 0.9986], ["Ga", 0.1599, 0.328, 0.9996], ["Ga", 0.3307, 0.6711, 0.9988], ["Ga", 0.33, 0.169, 0.9992], ["Ga", 0.4932, 0.4978, 0.0024], ["Ga", 0.6634, 0.8268, 0.0005], ["Ga", 0.4953, 0.9991, 0.999], ["Ga", 0.6584, 0.3314, 0.9997], ["Ga", 0.8347, 0.6677, 0.9999], ["Ga", 0.8258, 0.1634, 0.9988], ["N", 0.1638, 0.6697, 0.0142], ["N", 0.3295, 0.9998, 0.0133], ["N", 0.1622, 0.1652, 0.0141], ["N", 0.3239, 0.4999, 0.014], ["N", 0.498, 0.833, 0.0138], ["N", 0.4971, 0.3334, 0.0152], ["N", 0.6664, 0.6633, 0.0148], ["N", 0.8272, 0.9991, 0.0138], ["N", 0.6616, 0.1661, 0.0135], ["N", 0.829, 0.4973, 0.0142], ["N", 0.9985, 0.8342, 0.0138], ["N", 0.9933, 0.3293, 0.014], ["Ga", 0.1689, 0.6697, 0.058], ["Ga", 0.3332, 0.0004, 0.0566], ["Ga", 0.1664, 0.166, 0.0569], ["Ga", 0.3318, 0.5003, 0.0571], ["Ga", 0.5002, 0.8338, 0.057], ["Ga", 0.4994, 0.3328, 0.0577], ["Ga", 0.6669, 0.6666, 0.0576], ["Ga", 0.8329, 0.9998, 0.0569], ["Ga", 0.666, 0.1662, 0.0568], ["Ga", 0.8305, 0.4995, 0.0582], ["Ga", 0.0004, 0.8341, 0.0568], ["Ga", 0.9993, 0.3304, 0.0581], ["N", 0.0, 0.5, 0.0715], ["N", 0.1667, 0.8333, 0.0715], ["N", 0.0, 0.0, 0.0715], ["N", 0.1667, 0.3333, 0.0715], ["N", 0.3333, 0.6667, 0.0715], ["N", 0.3333, 0.1667, 0.0715], ["N", 0.5, 0.5, 0.0715], ["N", 0.6667, 0.8333, 0.0715], ["N", 0.5, 0.0, 0.0715], ["N", 0.6667, 0.3333, 0.0715], ["N", 0.8333, 0.6667, 0.0715], ["N", 0.8333, 0.1667, 0.0715], ["Ga", 0.0, 0.5, 0.1147], ["Ga", 0.1667, 0.8333, 0.1147], ["Ga", 0.0, 0.0, 0.1147], ["Ga", 0.1667, 0.3333, 0.1147], ["Ga", 0.3333, 0.6667, 0.1147], ["Ga", 0.3333, 0.1667, 0.1147], ["Ga", 0.5, 0.5, 0.1147], ["Ga", 0.6667, 0.8333, 0.1147], ["Ga", 0.5, 0.0, 0.1147], ["Ga", 0.6667, 0.3333, 0.1147], ["Ga", 0.8333, 0.6667, 0.1147], ["Ga", 0.8333, 0.1667, 0.1147], ["N", 0.1667, 0.6667, 0.1288], ["N", 0.3333, 1.0, 0.1288], ["N", 0.1667, 0.1667, 0.1288], ["N", 0.3333, 0.5, 0.1288], ["N", 0.5, 0.8333, 0.1288], ["N", 0.5, 0.3333, 0.1288], ["N", 0.6667, 0.6667, 0.1288], ["N", 0.8333, 1.0, 0.1288], ["N", 0.6667, 0.1667, 0.1288], ["N", 0.8333, 0.5, 0.1288], ["N", 0.0, 0.8333, 0.1288], ["N", 1.0, 0.3333, 0.1288], ["Ga", 0.1667, 0.6667, 0.1721], ["Ga", 0.3333, 1.0, 0.1721], ["Ga", 0.1667, 0.1667, 0.1721], ["Ga", 0.3333, 0.5, 0.1721], ["Ga", 0.5, 0.8333, 0.1721], ["Ga", 0.5, 0.3333, 0.1721], ["Ga", 0.6667, 0.6667, 0.1721], ["Ga", 0.8333, 1.0, 0.1721], ["Ga", 0.6667, 0.1667, 0.1721], ["Ga", 0.8333, 0.5, 0.1721], ["Ga", 0.0, 0.8333, 0.1721], ["Ga", 1.0, 0.3333, 0.1721], ["N", 0.0, 0.5, 0.1862], ["N", 0.1667, 0.8333, 0.1862], ["N", 0.0, 0.0, 0.1862], ["N", 0.1667, 0.3333, 0.1862], ["N", 0.3333, 0.6667, 0.1862], ["N", 0.3333, 0.1667, 0.1862], ["N", 0.5, 0.5, 0.1862], ["N", 0.6667, 0.8333, 0.1862], ["N", 0.5, 0.0, 0.1862], ["N", 0.6667, 0.3333, 0.1862], ["N", 0.8333, 0.6667, 0.1862], ["N", 0.8333, 0.1667, 0.1862], ["Ga", 0.0, 0.5, 0.2294], ["Ga", 0.1667, 0.8333, 0.2294], ["Ga", 0.0, 0.0, 0.2294], ["Ga", 0.1667, 0.3333, 0.2294], ["Ga", 0.3333, 0.6667, 0.2294], ["Ga", 0.3333, 0.1667, 0.2294], ["Ga", 0.5, 0.5, 0.2294], ["Ga", 0.6667, 0.8333, 0.2294], ["Ga", 0.5, 0.0, 0.2294], ["Ga", 0.6667, 0.3333, 0.2294], ["Ga", 0.8333, 0.6667, 0.2294], ["Ga", 0.8333, 0.1667, 0.2294], ["N", 0.1667, 0.6667, 0.2435], ["N", 0.3333, 1.0, 0.2435], ["N", 0.1667, 0.1667, 0.2435], ["N", 0.3333, 0.5, 0.2435], ["N", 0.5, 0.8333, 0.2435], ["N", 0.5, 0.3333, 0.2435], ["N", 0.6667, 0.6667, 0.2435], ["N", 0.8333, 1.0, 0.2435], ["N", 0.6667, 0.1667, 0.2435], ["N", 0.8333, 0.5, 0.2435], ["N", 0.0, 0.8333, 0.2435], ["N", 1.0, 0.3333, 0.2435], ["H", 0.3333, 1.0, 0.2661], ["H", 0.1667, 0.1667, 0.2661], ["H", 0.3333, 0.5, 0.2661], ["H", 0.5, 0.8333, 0.2661], ["H", 0.6667, 0.6667, 0.2661], ["H", 0.6667, 0.1667, 0.2661], ["H", 0.8333, 0.5, 0.2661], ["H", 0.0, 0.8333, 0.2661], ["H", 1.0, 0.3333, 0.2661], ["N", 0.1811, 0.6161, 0.7088], ["Hf", 0.4808, 0.2392, 0.9272], ["O", 0.6716, 0.9851, 0.7256], ["O", 0.8208, 0.9794, 0.7802], ["O", 0.8149, 0.1692, 0.9574], ["O", 0.8737, 0.3505, 0.8463], ["Hf", 0.3731, 0.4186, 0.8693], ["O", 0.2441, 0.8584, 0.7883], ["O", 0.67, 0.3472, 0.6576], ["O", 0.6223, 0.2244, 0.7064], ["O", 0.3266, 0.0733, 0.8393], ["O", 0.7962, 0.6987, 0.8949], ["Dy", 0.6615, 0.6273, 0.9365], ["O", 0.1785, 0.3729, 0.6596], ["O", 0.7631, 0.7307, 0.7328], ["Dy", 0.654, 0.8957, 0.818], ["Hf", 0.8166, 0.1276, 0.7535], ["O", 0.0343, 0.023, 0.6606], ["Dy", 0.3097, 0.501, 0.9391], ["Dy", 0.5123, 0.1159, 0.745], ["O", 0.5094, 0.0276, 0.658], ["O", 0.3926, 0.8956, 0.7278], ["O", 0.4801, 0.5059, 0.9625], ["Dy", 0.9983, 0.7429, 0.9227], ["O", 0.8989, 0.5147, 0.9088], ["Dy", 0.5191, 0.5157, 0.7484], ["O", 0.3661, 0.6903, 0.6588], ["Hf", 0.6887, 0.6034, 0.8143], ["Dy", 0.0196, 0.1884, 0.6835], ["N", 0.5458, 0.4276, 0.8386], ["N", 0.1889, 0.7308, 0.895], ["O", 0.6262, 0.1159, 0.8321], ["O", 0.3371, 0.3813, 0.7737], ["Dy", 0.0572, 0.4353, 0.7418], ["O", 0.4781, 0.647, 0.7132], ["Dy", 0.374, 0.2624, 0.8101], ["O", 0.9468, 0.2923, 0.9046], ["O", 0.1732, 0.6046, 0.8364], ["Hf", 0.424, 0.994, 0.8148], ["N", 0.3487, 0.0437, 0.9078], ["O", 0.8395, 0.0396, 0.8432], ["O", 0.4908, 0.1726, 0.7897], ["Dy", 0.5255, 0.8005, 0.7521], ["O", 0.754, 0.2554, 0.7666], ["Dy", 0.3044, 0.535, 0.809], ["O", 0.1666, 0.8271, 0.6615], ["Hf", 0.8102, 0.3285, 0.9316], ["O", 0.1992, 0.3649, 0.7183], ["Hf", 0.8695, 0.8914, 0.8716], ["Hf", 0.2935, 0.5377, 0.6887], ["Dy", 0.767, 0.1589, 0.8706], ["O", 0.1385, 0.3261, 0.9588], ["O", 0.8902, 0.7282, 0.7871], ["O", 0.6241, 0.4737, 0.7136], ["Hf", 0.2139, 0.7569, 0.7476], ["O", 0.8412, 0.6543, 0.9593], ["O", 0.8948, 0.4844, 0.7123], ["Dy", 0.0453, 0.4857, 0.8776], ["O", 0.4777, 0.835, 0.9049], ["O", 0.0244, 0.5868, 0.7695], ["Dy", 0.6873, 0.6714, 0.6856], ["O", 0.2654, 0.5116, 0.892], ["O", 0.7298, 0.7668, 0.8401], ["O", 0.3178, 0.6807, 0.9582], ["O", 0.6721, 0.8363, 0.6616], ["O", 0.2243, 0.2259, 0.8927], ["Dy", 0.0485, 0.6941, 0.8125], ["Dy", 0.0299, 0.1462, 0.9265], ["O", 0.3404, 0.1709, 0.6605], ["Hf", 0.8025, 0.3158, 0.6835], ["O", 0.9804, 0.9997, 0.9593], ["O", 0.3518, 0.1979, 0.96], ["O", 0.8661, 0.6717, 0.6637], ["O", 0.4931, 0.9891, 0.958], ["O", 0.8346, 0.5622, 0.8333], ["Dy", 0.7173, 0.3185, 0.8104], ["O", 0.8141, 0.9995, 0.9005], ["Dy", 0.6575, 0.9633, 0.9356], ["O", 0.1431, 0.0857, 0.7804], ["Dy", 0.1842, 0.0038, 0.689], ["N", 0.5128, 0.4231, 0.9045], ["O", 0.9752, 0.483, 0.6586], ["Dy", 0.5271, 0.8898, 0.6839], ["N", 0.3589, 0.1937, 0.7231], ["Hf", 0.2166, 0.0528, 0.8782], ["O", 0.2964, 0.6415, 0.7653], ["O", 0.0353, 0.9415, 0.9015], ["Dy", 0.9437, 0.899, 0.7567], ["Dy", 0.707, 0.4676, 0.8774], ["O", 0.5621, 0.6744, 0.7877], ["O", 0.843, 0.185, 0.6592], ["Dy", 0.0321, 0.138, 0.8155], ["Hf", 0.3251, 0.867, 0.9288], ["O", 0.0423, 0.974, 0.8455], ["O", 0.1636, 0.8252, 0.9572], ["N", 0.6607, 0.2435, 0.9025], ["N", 0.232, 0.3237, 0.8336], ["Hf", 0.0369, 0.6517, 0.6847], ["O", 0.4311, 0.608, 0.8489], ["O", 0.0666, 0.7926, 0.7233], ["O", 0.6597, 0.3336, 0.9586], ["O", 0.6585, 0.8028, 0.9596], ["Hf", 0.348, 0.7179, 0.8719], ["Hf", 0.5044, 0.3061, 0.6866], ["O", 0.0488, 0.0646, 0.7208], ["O", 0.6533, 0.4681, 0.7782], ["O", 0.9039, 0.2474, 0.7159], ["O", 0.5475, 0.9596, 0.782], ["Hf", 0.2108, 0.2189, 0.7453], ["Dy", 0.828, 0.5731, 0.7471], ["O", 0.4453, 0.8507, 0.8383], ["O", 0.4994, 0.4801, 0.6634], ["O", 0.0205, 0.2545, 0.7706]]}, "structure_after_r2scan": {"lattice_angstrom": [[9.567, 5.524, 0.0], [-9.567, 5.524, 0.0], [0.0, 0.0, 45.286]], "sites_fractional": [["Ga", 0.9998, 0.4966, 0.6179], ["Ga", 0.1707, 0.834, 0.62], ["Ga", 0.0061, 0.0023, 0.6201], ["Ga", 0.1731, 0.3411, 0.6187], ["Ga", 0.3412, 0.6725, 0.6186], ["Ga", 0.3348, 0.1673, 0.6195], ["Ga", 0.5011, 0.497, 0.6218], ["Ga", 0.6703, 0.8355, 0.6209], ["Ga", 0.5033, 0.0064, 0.6186], ["Ga", 0.6689, 0.3363, 0.617], ["Ga", 0.8419, 0.6678, 0.6221], ["Ga", 0.8346, 0.1675, 0.6182], ["N", 0.1693, 0.6664, 0.606], ["N", 0.3328, 0.0004, 0.6051], ["N", 0.1705, 0.1718, 0.6055], ["N", 0.3411, 0.505, 0.6054], ["N", 0.5066, 0.839, 0.605], ["N", 0.5002, 0.3337, 0.6051], ["N", 0.6711, 0.6658, 0.6079], ["N", 0.8375, 0.0007, 0.6061], ["N", 0.6713, 0.1708, 0.6041], ["N", 0.8369, 0.5036, 0.6047], ["N", 0.0038, 0.8346, 0.6061], ["N", 0.0032, 0.3333, 0.6045], ["Ga", 0.1672, 0.667, 0.5625], ["Ga", 0.333, 1.0, 0.5623], ["Ga", 0.1671, 0.1673, 0.5625], ["Ga", 0.3349, 0.5007, 0.5624], ["Ga", 0.5014, 0.8344, 0.5623], ["Ga", 0.4994, 0.3336, 0.5622], ["Ga", 0.6673, 0.6662, 0.5637], ["Ga", 0.8338, 0.9996, 0.5627], ["Ga", 0.6672, 0.167, 0.5616], ["Ga", 0.8338, 0.5013, 0.562], ["Ga", 0.0001, 0.8332, 0.5628], ["Ga", 0.0005, 0.3332, 0.5618], ["N", 0.0, 0.5, 0.5481], ["N", 0.1667, 0.8333, 0.5481], ["N", 0.0, 0.0, 0.5481], ["N", 0.1667, 0.3333, 0.5481], ["N", 0.3333, 0.6667, 0.5481], ["N", 0.3333, 0.1667, 0.5481], ["N", 0.5, 0.5, 0.5481], ["N", 0.6667, 0.8333, 0.5481], ["N", 0.5, 0.0, 0.5481], ["N", 0.6667, 0.3333, 0.5481], ["N", 0.8333, 0.6667, 0.5481], ["N", 0.8333, 0.1667, 0.5481], ["Ga", 0.0, 0.5, 0.5049], ["Ga", 0.1667, 0.8333, 0.5049], ["Ga", 0.0, 0.0, 0.5049], ["Ga", 0.1667, 0.3333, 0.5049], ["Ga", 0.3333, 0.6667, 0.5049], ["Ga", 0.3333, 0.1667, 0.5049], ["Ga", 0.5, 0.5, 0.5049], ["Ga", 0.6667, 0.8333, 0.5049], ["Ga", 0.5, 0.0, 0.5049], ["Ga", 0.6667, 0.3333, 0.5049], ["Ga", 0.8333, 0.6667, 0.5049], ["Ga", 0.8333, 0.1667, 0.5049], ["N", 0.1667, 0.6667, 0.4907], ["N", 0.3333, 1.0, 0.4907], ["N", 0.1667, 0.1667, 0.4907], ["N", 0.3333, 0.5, 0.4907], ["N", 0.5, 0.8333, 0.4907], ["N", 0.5, 0.3333, 0.4907], ["N", 0.6667, 0.6667, 0.4907], ["N", 0.8333, 1.0, 0.4907], ["N", 0.6667, 0.1667, 0.4907], ["N", 0.8333, 0.5, 0.4907], ["N", 0.0, 0.8333, 0.4907], ["N", 1.0, 0.3333, 0.4907], ["Ga", 0.1667, 0.6667, 0.4475], ["Ga", 0.3333, 1.0, 0.4475], ["Ga", 0.1667, 0.1667, 0.4475], ["Ga", 0.3333, 0.5, 0.4475], ["Ga", 0.5, 0.8333, 0.4475], ["Ga", 0.5, 0.3333, 0.4475], ["Ga", 0.6667, 0.6667, 0.4475], ["Ga", 0.8333, 1.0, 0.4475], ["Ga", 0.6667, 0.1667, 0.4475], ["Ga", 0.8333, 0.5, 0.4475], ["Ga", 0.0, 0.8333, 0.4475], ["Ga", 1.0, 0.3333, 0.4475], ["N", 0.0, 0.5, 0.4334], ["N", 0.1667, 0.8333, 0.4334], ["N", 0.0, 0.0, 0.4334], ["N", 0.1667, 0.3333, 0.4334], ["N", 0.3333, 0.6667, 0.4334], ["N", 0.3333, 0.1667, 0.4334], ["N", 0.5, 0.5, 0.4334], ["N", 0.6667, 0.8333, 0.4334], ["N", 0.5, 0.0, 0.4334], ["N", 0.6667, 0.3333, 0.4334], ["N", 0.8333, 0.6667, 0.4334], ["N", 0.8333, 0.1667, 0.4334], ["Ga", 0.0, 0.5, 0.3902], ["Ga", 0.1667, 0.8333, 0.3902], ["Ga", 0.0, 0.0, 0.3902], ["Ga", 0.1667, 0.3333, 0.3902], ["Ga", 0.3333, 0.6667, 0.3902], ["Ga", 0.3333, 0.1667, 0.3902], ["Ga", 0.5, 0.5, 0.3902], ["Ga", 0.6667, 0.8333, 0.3902], ["Ga", 0.5, 0.0, 0.3902], ["Ga", 0.6667, 0.3333, 0.3902], ["Ga", 0.8333, 0.6667, 0.3902], ["Ga", 0.8333, 0.1667, 0.3902], ["N", 0.1667, 0.6667, 0.376], ["N", 0.3333, 1.0, 0.376], ["N", 0.1667, 0.1667, 0.376], ["N", 0.3333, 0.5, 0.376], ["N", 0.5, 0.8333, 0.376], ["N", 0.5, 0.3333, 0.376], ["N", 0.6667, 0.6667, 0.376], ["N", 0.8333, 1.0, 0.376], ["N", 0.6667, 0.1667, 0.376], ["N", 0.8333, 0.5, 0.376], ["N", 0.0, 0.8333, 0.376], ["N", 1.0, 0.3333, 0.376], ["H", 0.3333, 1.0, 0.3535], ["H", 0.1667, 0.1667, 0.3535], ["H", 0.3333, 0.5, 0.3535], ["H", 0.5, 0.8333, 0.3535], ["H", 0.6667, 0.6667, 0.3535], ["H", 0.6667, 0.1667, 0.3535], ["H", 0.8333, 0.5, 0.3535], ["H", 0.0, 0.8333, 0.3535], ["H", 1.0, 0.3333, 0.3535], ["Ga", 0.9994, 0.4996, 0.0081], ["Ga", 0.1636, 0.8348, 0.998], ["Ga", 0.9951, 0.9978, 0.9984], ["Ga", 0.1601, 0.326, 0.9995], ["Ga", 0.3309, 0.6683, 0.9983], ["Ga", 0.3307, 0.1677, 0.9992], ["Ga", 0.495, 0.4971, 0.0021], ["Ga", 0.6636, 0.8263, 0.0003], ["Ga", 0.495, 0.9973, 0.9992], ["Ga", 0.659, 0.3303, 0.9999], ["Ga", 0.8348, 0.6667, 0.9996], ["Ga", 0.826, 0.1619, 0.9992], ["N", 0.1652, 0.6689, 0.0142], ["N", 0.3298, 0.9986, 0.0134], ["N", 0.1626, 0.1636, 0.0142], ["N", 0.3251, 0.498, 0.0138], ["N", 0.4977, 0.8311, 0.0138], ["N", 0.4976, 0.3324, 0.0153], ["N", 0.6672, 0.6633, 0.0147], ["N", 0.8277, 0.9978, 0.0139], ["N", 0.6616, 0.1646, 0.0138], ["N", 0.8299, 0.4969, 0.0142], ["N", 0.9989, 0.8327, 0.0137], ["N", 0.9941, 0.3287, 0.0141], ["Ga", 0.1692, 0.6697, 0.0578], ["Ga", 0.3331, 0.0002, 0.0565], ["Ga", 0.1664, 0.1658, 0.0568], ["Ga", 0.3318, 0.5, 0.0569], ["Ga", 0.5001, 0.8334, 0.0568], ["Ga", 0.4993, 0.3327, 0.0576], ["Ga", 0.667, 0.6667, 0.0574], ["Ga", 0.8328, 0.9995, 0.0568], ["Ga", 0.6657, 0.1659, 0.0568], ["Ga", 0.8306, 0.4997, 0.058], ["Ga", 0.0004, 0.834, 0.0567], ["Ga", 0.9994, 0.3305, 0.058], ["N", 0.0, 0.5, 0.0715], ["N", 0.1667, 0.8333, 0.0715], ["N", 0.0, 0.0, 0.0715], ["N", 0.1667, 0.3333, 0.0715], ["N", 0.3333, 0.6667, 0.0715], ["N", 0.3333, 0.1667, 0.0715], ["N", 0.5, 0.5, 0.0715], ["N", 0.6667, 0.8333, 0.0715], ["N", 0.5, 0.0, 0.0715], ["N", 0.6667, 0.3333, 0.0715], ["N", 0.8333, 0.6667, 0.0715], ["N", 0.8333, 0.1667, 0.0715], ["Ga", 0.0, 0.5, 0.1147], ["Ga", 0.1667, 0.8333, 0.1147], ["Ga", 0.0, 0.0, 0.1147], ["Ga", 0.1667, 0.3333, 0.1147], ["Ga", 0.3333, 0.6667, 0.1147], ["Ga", 0.3333, 0.1667, 0.1147], ["Ga", 0.5, 0.5, 0.1147], ["Ga", 0.6667, 0.8333, 0.1147], ["Ga", 0.5, 0.0, 0.1147], ["Ga", 0.6667, 0.3333, 0.1147], ["Ga", 0.8333, 0.6667, 0.1147], ["Ga", 0.8333, 0.1667, 0.1147], ["N", 0.1667, 0.6667, 0.1288], ["N", 0.3333, 1.0, 0.1288], ["N", 0.1667, 0.1667, 0.1288], ["N", 0.3333, 0.5, 0.1288], ["N", 0.5, 0.8333, 0.1288], ["N", 0.5, 0.3333, 0.1288], ["N", 0.6667, 0.6667, 0.1288], ["N", 0.8333, 1.0, 0.1288], ["N", 0.6667, 0.1667, 0.1288], ["N", 0.8333, 0.5, 0.1288], ["N", 0.0, 0.8333, 0.1288], ["N", 1.0, 0.3333, 0.1288], ["Ga", 0.1667, 0.6667, 0.1721], ["Ga", 0.3333, 1.0, 0.1721], ["Ga", 0.1667, 0.1667, 0.1721], ["Ga", 0.3333, 0.5, 0.1721], ["Ga", 0.5, 0.8333, 0.1721], ["Ga", 0.5, 0.3333, 0.1721], ["Ga", 0.6667, 0.6667, 0.1721], ["Ga", 0.8333, 1.0, 0.1721], ["Ga", 0.6667, 0.1667, 0.1721], ["Ga", 0.8333, 0.5, 0.1721], ["Ga", 0.0, 0.8333, 0.1721], ["Ga", 1.0, 0.3333, 0.1721], ["N", 0.0, 0.5, 0.1862], ["N", 0.1667, 0.8333, 0.1862], ["N", 0.0, 0.0, 0.1862], ["N", 0.1667, 0.3333, 0.1862], ["N", 0.3333, 0.6667, 0.1862], ["N", 0.3333, 0.1667, 0.1862], ["N", 0.5, 0.5, 0.1862], ["N", 0.6667, 0.8333, 0.1862], ["N", 0.5, 0.0, 0.1862], ["N", 0.6667, 0.3333, 0.1862], ["N", 0.8333, 0.6667, 0.1862], ["N", 0.8333, 0.1667, 0.1862], ["Ga", 0.0, 0.5, 0.2294], ["Ga", 0.1667, 0.8333, 0.2294], ["Ga", 0.0, 0.0, 0.2294], ["Ga", 0.1667, 0.3333, 0.2294], ["Ga", 0.3333, 0.6667, 0.2294], ["Ga", 0.3333, 0.1667, 0.2294], ["Ga", 0.5, 0.5, 0.2294], ["Ga", 0.6667, 0.8333, 0.2294], ["Ga", 0.5, 0.0, 0.2294], ["Ga", 0.6667, 0.3333, 0.2294], ["Ga", 0.8333, 0.6667, 0.2294], ["Ga", 0.8333, 0.1667, 0.2294], ["N", 0.1667, 0.6667, 0.2435], ["N", 0.3333, 1.0, 0.2435], ["N", 0.1667, 0.1667, 0.2435], ["N", 0.3333, 0.5, 0.2435], ["N", 0.5, 0.8333, 0.2435], ["N", 0.5, 0.3333, 0.2435], ["N", 0.6667, 0.6667, 0.2435], ["N", 0.8333, 1.0, 0.2435], ["N", 0.6667, 0.1667, 0.2435], ["N", 0.8333, 0.5, 0.2435], ["N", 0.0, 0.8333, 0.2435], ["N", 1.0, 0.3333, 0.2435], ["H", 0.3333, 1.0, 0.2661], ["H", 0.1667, 0.1667, 0.2661], ["H", 0.3333, 0.5, 0.2661], ["H", 0.5, 0.8333, 0.2661], ["H", 0.6667, 0.6667, 0.2661], ["H", 0.6667, 0.1667, 0.2661], ["H", 0.8333, 0.5, 0.2661], ["H", 0.0, 0.8333, 0.2661], ["H", 1.0, 0.3333, 0.2661], ["N", 0.1784, 0.6103, 0.7089], ["Hf", 0.4815, 0.2388, 0.9273], ["O", 0.6701, 0.9811, 0.7254], ["O", 0.8148, 0.9721, 0.7799], ["O", 0.8144, 0.1654, 0.958], ["O", 0.8547, 0.3551, 0.8503], ["Hf", 0.3765, 0.4178, 0.8694], ["O", 0.2428, 0.8551, 0.7878], ["O", 0.6687, 0.3429, 0.6577], ["O", 0.6204, 0.2198, 0.7065], ["O", 0.3271, 0.0692, 0.8394], ["O", 0.8011, 0.6963, 0.894], ["Dy", 0.6647, 0.6314, 0.9354], ["O", 0.1781, 0.3693, 0.6594], ["O", 0.7578, 0.7253, 0.7334], ["Dy", 0.6546, 0.899, 0.8182], ["Hf", 0.8139, 0.1232, 0.7534], ["O", 0.034, 0.0208, 0.6605], ["Dy", 0.3115, 0.4915, 0.9389], ["Dy", 0.5105, 0.1092, 0.7452], ["O", 0.5097, 0.0237, 0.658], ["O", 0.3909, 0.8909, 0.7276], ["O", 0.4866, 0.5048, 0.9624], ["Dy", 0.9993, 0.7417, 0.9225], ["O", 0.8994, 0.5111, 0.9101], ["Dy", 0.5184, 0.511, 0.749], ["O", 0.3637, 0.6854, 0.6591], ["Hf", 0.69, 0.6036, 0.8145], ["Dy", 0.0204, 0.1863, 0.6838], ["N", 0.5481, 0.4221, 0.8383], ["N", 0.1871, 0.7286, 0.8952], ["O", 0.6271, 0.1065, 0.8315], ["O", 0.3346, 0.3763, 0.774], ["Dy", 0.0526, 0.4297, 0.742], ["O", 0.4764, 0.6411, 0.7133], ["Dy", 0.3731, 0.2588, 0.8103], ["O", 0.9452, 0.2869, 0.9051], ["O", 0.1691, 0.5965, 0.8366], ["Hf", 0.4204, 0.9882, 0.8143], ["N", 0.3498, 0.0435, 0.9077], ["O", 0.8432, 0.0416, 0.8433], ["O", 0.4912, 0.1699, 0.7901], ["Dy", 0.5268, 0.7959, 0.7524], ["O", 0.7547, 0.2527, 0.7673], ["Dy", 0.3061, 0.5344, 0.8092], ["O", 0.164, 0.8228, 0.6616], ["Hf", 0.81, 0.3246, 0.9324], ["O", 0.195, 0.3591, 0.7181], ["Hf", 0.8707, 0.8896, 0.8711], ["Hf", 0.2929, 0.5328, 0.6891], ["Dy", 0.7638, 0.1554, 0.8713], ["O", 0.1389, 0.3206, 0.9589], ["O", 0.89, 0.7254, 0.7868], ["O", 0.6231, 0.4694, 0.7138], ["Hf", 0.2137, 0.7512, 0.7475], ["O", 0.8406, 0.6548, 0.9591], ["O", 0.8936, 0.4789, 0.7126], ["Dy", 0.0456, 0.4834, 0.8788], ["O", 0.4782, 0.8367, 0.9042], ["O", 0.0221, 0.5814, 0.77], ["Dy", 0.6843, 0.6675, 0.6861], ["O", 0.2664, 0.5103, 0.8921], ["O", 0.7282, 0.7674, 0.8399], ["O", 0.3148, 0.6688, 0.958], ["O", 0.6683, 0.8323, 0.6617], ["O", 0.2285, 0.2255, 0.8937], ["Dy", 0.0475, 0.6904, 0.8124], ["Dy", 0.0293, 0.141, 0.926], ["O", 0.3391, 0.1672, 0.6605], ["Hf", 0.8009, 0.3113, 0.6838], ["O", 0.98, 0.9958, 0.9594], ["O", 0.3513, 0.1957, 0.9602], ["O", 0.8625, 0.6681, 0.6637], ["O", 0.4907, 0.9839, 0.9584], ["O", 0.8366, 0.5684, 0.8336], ["Dy", 0.7103, 0.3145, 0.8107], ["O", 0.8126, 0.994, 0.9006], ["Dy", 0.6572, 0.9635, 0.9353], ["O", 0.1404, 0.0796, 0.7803], ["Dy", 0.1824, 0.9999, 0.6892], ["N", 0.5181, 0.4242, 0.9043], ["O", 0.973, 0.4797, 0.6586], ["Dy", 0.5229, 0.8841, 0.6845], ["N", 0.3571, 0.1887, 0.7232], ["Hf", 0.2173, 0.0521, 0.8782], ["O", 0.2973, 0.6386, 0.7652], ["O", 0.0363, 0.9426, 0.9015], ["Dy", 0.9414, 0.8951, 0.7566], ["Dy", 0.7138, 0.4645, 0.8769], ["O", 0.5585, 0.6693, 0.7881], ["O", 0.8435, 0.1823, 0.6592], ["Dy", 0.0334, 0.1341, 0.8153], ["Hf", 0.3256, 0.8678, 0.9283], ["O", 0.0424, 0.9688, 0.8451], ["O", 0.1645, 0.8232, 0.9573], ["N", 0.6588, 0.2339, 0.9043], ["N", 0.2311, 0.32, 0.834], ["Hf", 0.035, 0.6477, 0.6853], ["O", 0.4325, 0.6051, 0.8492], ["O", 0.0614, 0.7837, 0.7234], ["O", 0.6605, 0.3325, 0.9591], ["O", 0.6568, 0.8029, 0.9595], ["Hf", 0.3469, 0.7147, 0.8718], ["Hf", 0.5036, 0.3016, 0.687], ["O", 0.0491, 0.0594, 0.7205], ["O", 0.6533, 0.4657, 0.7784], ["O", 0.9009, 0.2423, 0.7159], ["O", 0.5455, 0.9579, 0.7812], ["Hf", 0.2086, 0.2145, 0.7457], ["Dy", 0.8277, 0.5708, 0.7472], ["O", 0.4387, 0.8411, 0.8369], ["O", 0.4993, 0.4778, 0.6634], ["O", 0.0189, 0.2461, 0.7702]]}, "definitions": "The barrier for holes is the channel's valence edge less the insulator's, and that for electrons is the insulator's conduction edge less the channel's. By our own rule, the glass's valence edge passes over one filled level for every 20 anions, which in oxides usually puts it 0.2 to 0.7 eV under the highest, and with nitrogen can put it further. Its conduction edge passes over up to as many empty levels that are spread over fewer than ten atoms.", "run_times": ["r²SCAN and HSE06 on the channel's crystal in our DFT code (4 atoms): 11 s on 16 vCPUs (Intel Xeon).", "melt, quench and vibrations of the glass with PET-MAD, 6 runs (97 atoms): 1,806 to 2,161 s each on 4 vCPUs (AMD EPYC).", "r²SCAN relaxation of the glass in our DFT code, 6 runs (97 atoms): 147 to 404 s each on 16 vCPUs (AMD EPYC, Intel Xeon).", "levels of the glass in our DFT code, once with HSE06 and twice with dielectric-dependent PBE0, 6 runs (97 atoms): 408 to 1,083 s each on 16 vCPUs (AMD EPYC, Intel Xeon).", "melt and quench of the insulator on the channel with PET-MAD, 10 runs (281 atoms): 650 to 1,600 s each on 16 vCPUs (AMD EPYC, Intel Xeon).", "r²SCAN relaxation of the stack in our DFT code, 10 runs (371 atoms): 415 to 814 s each on 16 vCPUs (AMD EPYC, Intel Xeon)."]}